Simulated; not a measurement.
{"formula": "TiCu4In", "space_group": "F-43m", "property": "altermagnetism and spin splitting", "method": {"name": "r²SCAN", "program": "dft", "known_error": "Its classing of a given order agreed with a second analysis for all 137 antiferromagnets in our tests, so it is as sure as the calculated order and structure."}, "notes": ["The remaining notes are on the crystal's structure and ground state.", "r²SCAN can give a metal moments that are too large, or that the real one lacks, and can choose the wrong order."], "structure": {"cell": {"a": 6.923}, "sites": [["Ti", "4a", 0, 0, 0], ["Cu", "16e", 0.6254, 0.6254, 0.6254], ["In", "4c", 0.25, 0.25, 0.25]], "relaxed_in": "r²SCAN", "starting_structure": "a calculated one from the Alexandria database"}, "values": {"is_altermagnet": false, "largest_spin_moment_within_a_sphere_μB": 0.87}, "ground_state": {"method": "r²SCAN", "program": "dft", "energy_above_hull_meV_per_atom": 20, "magnetic_order": "antiferromagnetic"}, "notes_on_the_results": {"notes": ["In the calculated order, spins are opposed in 2/3 of the Ti–Ti pairs at 4.90 Å and in 1/3 at 6.92 Å. The real crystal's pattern can be another.", "It isn't an altermagnet, since a translation takes one spin's atoms to the other's, which makes the two spins' bands the same at every k-point. None of the orders that were searched is one."]}}